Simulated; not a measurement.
{"formula": "ZrVP", "space_group": "Pnma", "property": "orbital make-up of the electronic states", "method": {"name": "r²SCAN, with Löwdin's projections of the states", "program": "our DFT code", "known_error": "In our tests on 61 crystals, our DFT code and VASP agreed within 0.05 eV on a centre and 1 point on a share nine times in ten, but another choice of orbitals often changes a share by 10 to 60% of itself, and typically moves a centre by 0.1 eV, or by 0.3 for an early metal's d and 0.7 for a metal's p."}, "notes": ["Our DFT code projects the states on free atoms' orbitals, made orthogonal by Löwdin's method, and our own script averages over energy, so counts and shares are approximate.", "A shell's centre is the mean energy of the middle 80% of its filled states, over all its element's atoms, and its marks are the means around their 10% and 90% points. Its count includes its share of the bonds, so a formally empty shell has one too.", "Energies are from the Fermi level, and states are counted down to −17 eV. A shell may have gaps between its marks, so its centre is a mean and needn't be a level. Weight in a distant band can pull a mark far out, and the centre too.", "Densities of states are of both spins, and are converged to about 5%, except beside narrow peaks and in dips. Those at the Fermi level are averaged over about 0.1 eV, so beside a steep edge they take in its tail.", "The rest of the states lies in shells that aren't named, such as most elements' outer s, or in no orbital, as between the atoms. Most metals' empty p shells aren't projected on, so their neighbours' counts and shares take in part of that weight."], "values": {"filled_shells": {"Zr 4d": {"electrons_per_atom": 3.3, "centre_eV": -2.71, "lower_mark_eV": -7.3, "upper_mark_eV": -0.7}, "V 3d": {"electrons_per_atom": 4.0, "centre_eV": -1.89, "lower_mark_eV": -4.9, "upper_mark_eV": -0.6}, "P 3p": {"electrons_per_atom": 3.7, "centre_eV": -4.71, "lower_mark_eV": -6.1, "upper_mark_eV": -3.1}}, "states_at_the_fermi_level_per_eV_per_atom": 0.44, "mean_states_per_eV_per_atom_in_ranges_from_the_fermi_level": {"−1.5 to 0 eV": 0.67, "−0.3 to 0 eV": 0.42, "0 to 0.3 eV": 0.47, "0 to 1.5 eV": 0.87}, "shares_at_the_fermi_level_percent": {"V 3d": 53, "Zr 4d": 36, "P 3p": 5, "the rest": 6}, "states_at_the_fermi_level_per_eV_per_atom_of_its_element": {"Zr 4d": 0.48, "V 3d": 0.7, "P 3p": 0.063}}, "structure": {"cell": {"a": 6.611, "b": 3.51, "c": 7.901}, "sites": [["Zr", "4c", 0.0407, 0.25, 0.1691], ["V", "4c", 0.1282, 0.25, 0.557], ["P", "4c", 0.2612, 0.25, 0.8633]], "relaxed_in": "r²SCAN", "starting_structure": "a calculated one from the Materials Project"}, "ground_state": {"method": "r²SCAN", "program": "our DFT code", "energy_above_hull_meV_per_atom": 0, "magnetic_order": "none"}, "notes_on_the_results": {"notes": ["Within 1.5 eV of the Fermi level the density of states, per eV and atom and averaged over about 0.1 eV, is highest (1.27) at the lower end of that range. Within 1.5 eV of the Fermi level it is lowest (0.30) at −0.45 eV."]}, "run_times": {"this_property": ["Our DFT code, r²SCAN single point with density of states (12 atoms, 300 k-points, 1,710-point k-mesh for the density of states): 24 s on 16 vCPUs (AMD EPYC)."]}}